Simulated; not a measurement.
{"formula": "Sc2PdAl3", "space_group": "P6_3/mmc", "property": "a calculation that gave no result", "of": {"calculation": "magnetocrystalline anisotropy", "settings": {"functional": "r2SCAN", "self-consistent": false}}, "method": {"name": "magnetocrystalline anisotropy, for the crystal as relaxed in r²SCAN", "program": "dft"}, "caution": "The crystal's structure or ground state is in some doubt; see the notes after the results.", "structure": {"cell": {"a": 5.349, "c": 8.447}, "sites": [["Sc", "4f", "1/3", "2/3", 0.0642], ["Pd", "2a", 0, 0, 0], ["Al", "6h", 0.8315, 0.663, 0.25]], "relaxed_in": "r²SCAN", "starting_structure": "a calculated one from the Open Quantum Materials Database"}, "ground_state": {"method": "r²SCAN", "program": "dft", "energy_above_hull_meV_per_atom": 0, "magnetic_order": "ferromagnetic", "kind_of_order_is_decided_in_this_method": false}, "notes_on_the_results": {"notes": ["The anisotropy is not settled, since the spins' response to spin–orbit coupling could not be solved.", "The remaining notes are on the crystal's structure and ground state.", "The magnetic order is undecided, since the lowest states are too close to rank with confidence. DFT often gives a metal weak moments that the real one lacks, so this one's may not be real."]}, "run_times": {"this_calculation": ["r²SCAN single point with force-theorem magnetic anisotropy, stopped by an error (12 atoms, 245 k-points, spin-polarised): 17 s on 16 vCPUs (AMD EPYC)."]}}